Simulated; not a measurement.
{"formula": "Pr2Sc3Si4", "space_group": "Pnma", "property": "orbital make-up of the electronic states", "method": {"name": "r²SCAN, with Löwdin's projections of the states", "program": "our DFT code", "known_error": "In our tests on 61 crystals, our DFT code and VASP agreed within 0.05 eV on a centre and 1 point on a share nine times in ten, but another choice of orbitals often changes a share by 10 to 60% of itself, and typically moves a centre by 0.1 eV, or by 0.3 for an early metal's d and 0.7 for a metal's p."}, "notes": ["Our DFT code projects the states on free atoms' orbitals, made orthogonal by Löwdin's method, and our own script averages over energy, so counts and shares are approximate.", "A shell's centre is the mean energy of the middle 80% of its filled states, over all its element's atoms, and its marks are the means around their 10% and 90% points. Its count includes its share of the bonds, so a formally empty shell has one too.", "Energies are from the Fermi level, and states are counted down to −17 eV. A shell may have gaps between its marks, so its centre is a mean and needn't be a level. Weight in a distant band can pull a mark far out, and the centre too.", "Densities of states are of both spins, and are converged to about 5%, except beside narrow peaks and in dips. Those at the Fermi level are averaged over about 0.1 eV, so beside a steep edge they take in its tail.", "The rest of the states lies in shells that aren't named, such as most elements' outer s, or in no orbital, as between the atoms. Most metals' empty p shells aren't projected on, so their neighbours' counts and shares take in part of that weight.", "The d shells of Pr and Sc are wide enough to take in part of the neighbours' states, so their weight in the filled states and at the Fermi level can be too high.", "The remaining notes are on the crystal's structure and ground state.", "Pr is calculated as trivalent, with its 4f electrons held in the core, so their moment and levels are left out. Its PAW file is pslibrary's, regenerated with an added f projector that was set by agreement with VASP."], "structure": {"cell": {"a": 7.249, "b": 14.251, "c": 7.565}, "sites": [["Pr", "8d", 0.0123, 0.0982, 0.1727], ["Sc", "4c", 0.3397, 0.25, 0.9981], ["Sc", "8d", 0.171, 0.1255, 0.6758], ["Si", "4c", 0.2121, 0.25, 0.3839], ["Si", "4c", 0.4662, 0.25, 0.6262], ["Si", "8d", 0.1509, 0.5396, 0.4631]], "relaxed_in": "r²SCAN", "starting_structure": "a calculated one from the Materials Project"}, "values": {"filled_shells": {"Pr 5d": {"electrons_per_atom": 2.3, "centre_eV": -2.19, "lower_mark_eV": -6.5, "upper_mark_eV": -0.3}, "Sc 3d": {"electrons_per_atom": 1.8, "centre_eV": -1.75, "lower_mark_eV": -5.4, "upper_mark_eV": -0.2}, "Si 3p": {"electrons_per_atom": 3.1, "centre_eV": -2.43, "lower_mark_eV": -4.7, "upper_mark_eV": -1.1}}, "states_at_the_fermi_level_per_eV_per_atom": 0.79, "mean_states_per_eV_per_atom_in_ranges_from_the_fermi_level": {"−1.5 to 0 eV": 0.53, "−0.3 to 0 eV": 0.6, "0 to 0.3 eV": 0.97, "0 to 1.5 eV": 0.64}, "shares_at_the_fermi_level_percent": {"Sc 3d": 51, "Pr 5d": 30, "Si 3p": 11, "the rest": 8}, "states_at_the_fermi_level_per_eV_per_atom_of_its_element": {"Pr 5d": 1.06, "Sc 3d": 1.22, "Si 3p": 0.2}}, "ground_state": {"method": "r²SCAN", "program": "our DFT code", "energy_above_hull_meV_per_atom": 0, "magnetic_order_without_4f_moments": "none"}, "notes_on_the_results": {"notes": ["Within 1.5 eV of the Fermi level the density of states, per eV and atom and averaged over about 0.1 eV, is highest (1.02) at the lower end of that range. Within 1.5 eV of the Fermi level it is lowest (0.082) at −0.70 eV."]}, "run_times": {"this_property": ["Our DFT code, r²SCAN single point with density of states (36 atoms, 75 k-points, 405-point k-mesh for the density of states): 3.1 min on 16 vCPUs (AMD EPYC)."]}}